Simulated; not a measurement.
{"formula": "Cs2CaNiCl6", "space_group": "R-3m", "property": "orbital make-up of the electronic states", "method": {"name": "r²SCAN+U+rVV10 (U = 2.4 eV on Ni), with Löwdin's projections of the states", "program": "our DFT code", "known_error": "In our tests on eleven compounds of Cr to Ni, VASP's U, which acts on other orbitals than our DFT code's, gave the d states 1 to 9 points more of the valence edge, in one made the lowest empty state another band's, and moved the d states' centre up by up to 0.4 eV and the anion's p down by up to 0.6 in the five where those were compared, while another choice of orbitals often changes a share by 10 to 60% of itself."}, "notes": ["Our DFT code projects the states on free atoms' orbitals, made orthogonal by Löwdin's method, and our own script averages over energy, so counts and shares are approximate.", "A shell's centre is the mean energy of the middle 80% of its filled states, over all its element's atoms, and its marks are the means around their 10% and 90% points. Its count includes its share of the bonds, so a formally empty shell has one too.", "Energies are from the valence-band top, and states are counted down to −12 eV, or −17 for Cs 5p and Cl 3p. A shell may have gaps between its marks, so its centre is a mean and needn't be a level. Weight in a distant band can pull a mark far out, and the centre too.", "The U lowers the filled states of the shell that it acts on and raises the empty ones, so these figures depend on its size.", "The shares of the highest filled and the lowest empty state are means over any states that are degenerate with them. Those within 0.3 eV can differ, since a flatter band nearby can outweigh that state.", "The rest of the states lies in shells that aren't named, such as most elements' outer s, or in no orbital, as between the atoms. Most metals' empty p shells aren't projected on, so their neighbours' counts and shares take in part of that weight.", "The empty d shell of Ca is projected on for the shares, and not for the counts.", "The empty d shell of Cs isn't projected on, so the other atoms' shares take in part of that weight.", "The d shell of Ca is wide enough to take in part of the neighbours' states, so its weight in the filled states can be too high.", "These states are calculated without spin–orbit coupling, which would split Cs 5p.", "The remaining notes are on the crystal's structure and ground state.", "In our tests on five chlorides and bromides, the gap in r²SCAN with a U was up to 1.5 eV too narrow.", "r²SCAN+U+rVV10 can choose the wrong magnetic order, or give one to a crystal that really has none."], "caution": "The crystal's structure or ground state is in some doubt; see the notes after the results.", "values": {"filled_shells": {"Cs 5p": {"electrons_per_atom": 6.0, "centre_eV": -6.05, "lower_mark_eV": -6.2, "upper_mark_eV": -5.7}, "Ni 3d": {"electrons_per_atom": 8.2, "centre_eV": -2.95, "lower_mark_eV": -4.8, "upper_mark_eV": -1.0}, "Cl 3p": {"electrons_per_atom": 5.7, "centre_eV": -1.37, "lower_mark_eV": -3.1, "upper_mark_eV": -0.4}}, "shares_within_0.3_eV_of_the_valence_band_top_percent": {"Cl 3p": 89, "Ni 3d": 9, "the rest": 1}, "shares_within_0.3_eV_of_the_conduction_band_bottom_percent": {"Ni 3d": 82, "Cl 3p": 14, "Ca 3d": 1, "the rest": 4}, "shares_of_the_highest_filled_state_percent": {"Cl 3p": 88, "Ni 3d": 11, "the rest": 1}, "shares_of_the_lowest_empty_state_percent": {"Ni 3d": 82, "Cl 3p": 12, "Ca 3d": 1, "the rest": 5}}, "structure": {"cell": {"a": 7.287, "c": 36.366}, "sites": [["Cs", "6c", 0, 0, 0.1271], ["Cs", "6c", 0, 0, 0.2889], ["Ca", "6c", 0, 0, 0.4115], ["Ni", "3a", 0, 0, 0], ["Ni", "3b", 0, 0, 0.5], ["Cl", "18h", 0.1581, 0.8419, 0.4612], ["Cl", "18h", 0.1561, 0.8439, 0.0384]], "relaxed_in": "r²SCAN+U+rVV10 (U = 2.4 eV on Ni)", "starting_structure": "a calculated one from the Alexandria database"}, "ground_state": {"method": "r²SCAN+U+rVV10", "program": "our DFT code", "energy_above_hull_meV_per_atom": 24, "magnetic_order": "antiferromagnetic", "kind_of_order_is_decided_in_this_method": false}, "notes_on_the_results": {"notes": ["The highest energy at which Cs 5p holds most of the states is −5.83 eV, and the next band begins 0.80 eV above that.", "The remaining notes are on the crystal's structure and ground state.", "The magnetic order is undecided, since the lowest states are too close to rank with confidence. The spins lie 7.3 Å or more apart and hardly couple, so they would be paramagnetic at all but the lowest temperatures."]}, "run_times": {"this_property": ["Our DFT code, r²SCAN+U+rVV10 single point with density of states, 2 runs (40 atoms, 36 k-points, 200-point k-mesh for the density of states, spin-polarised): 5.4 to 6.7 min each on 16 vCPUs (Intel Xeon).", "Of these, the runs added for the analysis of the shells (methods run: r²SCAN+U+rVV10) used 1.8 vCPU-hours.", "Of these, the runs added for the analysis of the band edges (methods run: r²SCAN+U+rVV10) used 87 vCPU-minutes.", "A calculation may also rest on runs that weren't added for it."]}}